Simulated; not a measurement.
{"formula": "Ni(N2H5)2(SO4)2", "space_group": "P-1", "property": "relaxed structure and formation energy", "method": {"name": "r²SCAN+U+rVV10 (U = 2.4 eV on Ni)", "program": "dft", "known_error": "On molecular and organic crystals with hydrogen in our tests, none with a Hubbard U, it put 14 formation energies 0.1 eV per atom below their measured enthalpies, and made volumes 5% too small, on average. Its competing phases and elements may have used one too. Put on one zero, their energies agreed within 0.13 meV per atom in nine of ten, but about one magnetic run in fifty ended in another state."}, "notes": ["DFT took every step of the relaxation. No distortion of lower symmetry was looked for, except any that an order of spins or orbitals brings, so the crystal may be unstable against one.", "The hull is built from a list of measured and predicted phases of these elements, in the same method. Most of those were relaxed by a learned potential and then loosely by DFT, which in a few left the potential's cell as it was.", "The energies of the metals with a U, and of O₂, F₂ and Cl₂, each have a shift that is fitted to measured formation enthalpies.", "The formation energy leaves out zero-point energy, which matters with so much hydrogen, and in our tests those of compounds rich in N–H bonds lay 0.06 to 0.19 eV per atom below their measured enthalpies.", "A label such as N1 counts that element's sites, in the structure's order.", "Our list of phases has no other structure of this formula, so none was compared.", "Its gap is called direct or indirect in the zone of the magnetic cell, which is twice as large as the crystal's primitive cell and folds its bands.", "In our tests on oxides of divalent Mn or Ni, the gap in r²SCAN with a U was mostly too narrow, by up to 1.8 eV.", "r²SCAN+U+rVV10 can choose the wrong magnetic order, or give one to a crystal that really has none."], "caution": "Some of these results are doubtful; see the notes after them.", "values": {"formation_energy_eV_per_atom": -0.897, "energy_above_hull_meV_per_atom": 85, "band_gap_eV": 4.22, "gap_is_direct": false, "least_direct_gap_eV": 4.27, "density_g_per_cm3": 2.54, "volume_Å3_per_atom": 8.28, "magnetic_order": "antiferromagnetic", "kind_of_order_is_decided_in_this_method": true, "net_moment_μB_per_formula_unit": 0.0, "dimensions_of_bonding": 1, "is_polar": false, "nearest_neighbours_Å": {"N–H": 1.02, "S–O": 1.47, "Ni–O": 2.07}, "neighbours": {"Ni": "4 O (2 at 2.07 and 2 at 2.09 Å) and 2 N at 2.07 Å [NiO₄N₂ octahedron, angles 85 to 95°]", "N1": "2 H at 1.02 Å (107° apart), 1 N at 1.44 Å and 1 Ni at 2.07 Å (N–N–Ni 116°)", "N2": "3 H (1 at 1.02 and 2 at 1.04 Å) and 1 N at 1.44 Å", "H1, H2 and H5": "1 N at 1.02 Å, facing 1 O at 2.02 to 2.08 Å (N–H···O 125 to 145°)", "H3": "1 N at 1.04 Å, facing 1 O at 1.80 Å (N–H···O 158°)", "H4": "1 N at 1.04 Å, facing 1 O at 1.72 Å (N–H···O 170°)", "S": "4 O (1 at 1.47, 2 at 1.48 and 1 at 1.50 Å)", "O1 and O4": "1 S at 1.48 to 1.50 Å and 1 Ni at 2.07 to 2.09 Å (S–O–Ni 129 to 136°)", "O2 and O3": "1 S at 1.47 to 1.48 Å"}, "lowest_mixture_of_other_formulas": [{"formula": "(NH4)2SO4", "space_group": "Pna2_1", "share_of_atoms": 0.644, "formation_energy_eV_per_atom": -0.934, "structure_is_from": "the Materials Project"}, {"formula": "NiSO4·H2O", "space_group": "C2/c", "share_of_atoms": 0.253, "formation_energy_eV_per_atom": -1.407, "structure_is_from": "the Materials Project"}, {"formula": "N2", "share_of_atoms": 0.074}, {"formula": "NiO", "space_group": "Fm-3m", "share_of_atoms": 0.015, "formation_energy_eV_per_atom": -1.23, "structure_is_from": "the Materials Project"}, {"formula": "NiS2", "space_group": "Pa-3", "share_of_atoms": 0.013, "formation_energy_eV_per_atom": -0.356, "structure_is_from": "the Materials Project"}], "energy_above_that_mixture_meV_per_atom": 85}, "measured": ["Measured at an unlisted temperature: a = 5.267 Å, b = 5.828 Å, c = 7.300 Å, α = 90.57°, β = 105.73° and γ = 98.93° (Jia et al., Inorganic Chemistry, 2010; COD 4324097). The relaxed volume is 2.7% smaller. In the measured cell, the relaxed fractional coordinates put every atom but H within 0.11 Å of its measured place, and every H within 0.34 Å. A measured place of H is often rough, above all where it was found with X-rays, which hardly see H and put it too near the atom that it is bonded to.", "Measured: volume 8.51 Å³/atom (293 K, diffraction)."], "structure": {"cell": {"a": 5.234, "b": 5.774, "c": 7.217, "alpha": 89.65, "beta": 105.53, "gamma": 99.59}, "sites": [["Ni", "1a", 0, 0, 0], ["N", "2i", 0.0721, 0.8394, 0.2624], ["N", "2i", 0.2286, 0.6535, 0.2815], ["H", "2i", 0.1093, 0.2366, 0.7182], ["H", "2i", 0.1668, 0.951, 0.3788], ["H", "2i", 0.1166, 0.5112, 0.1932], ["H", "2i", 0.2766, 0.6019, 0.4238], ["H", "2i", 0.402, 0.7144, 0.2437], ["S", "2i", 0.3667, 0.7608, 0.7884], ["O", "2i", 0.1487, 0.7374, 0.8903], ["O", "2i", 0.3143, 0.5457, 0.6632], ["O", "2i", 0.359, 0.97, 0.6713], ["O", "2i", 0.3709, 0.226, 0.0658]], "relaxed_in": "r²SCAN+U+rVV10 (U = 2.4 eV on Ni)", "before_relaxation": {"source": "a measured one from the Crystallography Open Database", "space_group": "P-1", "cell": {"a": 5.267, "b": 5.828, "c": 7.3, "alpha": 90.57, "beta": 105.73, "gamma": 98.93}, "sites": [["Ni", "1a", 0, 0, 0], ["N", "2i", 0.0666, 0.8328, 0.2546], ["N", "2i", 0.2408, 0.661, 0.2796], ["H", "2i", 0.059, 0.229, 0.737], ["H", "2i", 0.117, 0.943, 0.365], ["H", "2i", 0.177, 0.545, 0.21], ["H", "2i", 0.265, 0.598, 0.387], ["H", "2i", 0.43, 0.741, 0.259], ["S", "2i", 0.3645, 0.7616, 0.7837], ["O", "2i", 0.1568, 0.7419, 0.8895], ["O", "2i", 0.3103, 0.5484, 0.6601], ["O", "2i", 0.3494, 0.966, 0.6678], ["O", "2i", 0.3698, 0.2226, 0.0793]]}}, "notes_on_the_results": {"notes": ["One compound that might be among its lowest competing phases, Ni₉S₈ (from the Materials Project, space group C222, with 34 atoms in its primitive cell), went uncalculated, so the energy above the hull may be too low.", "Through its 2 N and 4 O, Ni shares corners with 4 S. Through its 4 O, S shares corners with 2 Ni.", "The strongest bonds, judged by their lengths, form chains, and the shortest contact between those is H–O at 1.72 Å. Between atoms other than H it is N–O at 2.75 Å.", "The formation energy is relative to Ni's fitted energy, N₂ molecules, H₂ molecules, orthorhombic S₈ and O₂'s fitted energy.", "Occupations of the d shells' natural orbitals, out of 1 for each spin, with U = 2.4 eV on Ni: Ni, majority 1.00 × 3, 0.99 × 2 and minority 1.00 × 2, 0.99, 0.16, 0.11."]}, "run_times": {"relaxation_and_ground_state": ["The learned potential PET-OMat, first guess at the structure, which DFT may not use (25 atoms): 12 s on 4 vCPUs (Intel Xeon).", "r²SCAN+U+rVV10 single point, 26 runs: from 6 s (25 atoms, 40 k-points, light settings) to 13 s (50 atoms, 24 k-points, spin-polarised, light settings) on 16 vCPUs (AMD EPYC), summing to 4.1 min.", "r²SCAN+U+rVV10 relaxation, 8 runs (spin-polarised): from 15 s (25 atoms, 36 k-points, 8 steps) to 45 s (50 atoms, 112 k-points, 2 steps) on 16 vCPUs (AMD EPYC), summing to 4.5 min.", "r²SCAN+U+rVV10 single point with band energies, 2 runs (50 atoms, 112 k-points, spin-polarised): 43 s (bands at 54 k-points) and 2.0 min (bands at 125 k-points) on 16 vCPUs (AMD EPYC).", "Together these used 3.0 vCPU-hours."]}}